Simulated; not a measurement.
{"formula": "LaAgTeS", "space_group": "R-3m", "property": "Bader charges", "method": {"name": "r²SCAN+rVV10, with Bader's analysis of the density", "program": "our DFT code", "known_error": "In our tests on over 100 crystals, our DFT code's and VASP's mean charges of an element differed by 0.01 e in the median, and by about 0.3 e at most, in perchlorates, where our DFT code's match a calculation with all the electrons."}, "notes": ["A Bader charge is not an oxidation state: in a salt it's usually smaller, and in an alloy it also counts how the atoms share the space.", "Our own script averages the atoms' charges, and gives any maximum of the density on a bond between two like atoms of a non-metal or metalloid to those atoms.", "The values leave out spin–orbit coupling.", "The remaining notes are on the crystal's structure and ground state.", "r²SCAN+rVV10 puts Cu's and Ag's filled d levels too high, so such a compound's gap is typically 0.6 to 1.1 eV too narrow, and can close.", "With spin–orbit coupling a gap in r²SCAN+rVV10 is usually too narrow, so it needn't be nearer the real one than the gap without."], "structure": {"cell": {"a": 4.676, "c": 35.118}, "sites": [["Ag", "6c", 0, 0, 0.1928], ["La", "6c", 0, 0, 0.3861], ["Te", "6c", 0, 0, 0.1115], ["S", "6c", 0, 0, 0.3034]], "relaxed_in": "r²SCAN+rVV10", "starting_structure": "a calculated one from the Alexandria database"}, "values": {"mean_charges_e": {"Ag": 0.19, "La": 1.86, "Te": -0.8, "S": -1.25}, "mean_basin_volumes_Å3": {"Ag": 22.9, "La": 21.9, "Te": 36.5, "S": 29.6}}, "ground_state": {"method": "r²SCAN+rVV10", "program": "our DFT code", "energy_above_hull_meV_per_atom": 14, "magnetic_order": "none"}, "run_times": {"this_property": ["Our DFT code, r²SCAN+rVV10 single point with Bader charges (8 atoms, 242 k-points): 23 s on 4 vCPUs (AMD EPYC)."]}}